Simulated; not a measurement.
{"formula": "VNi2Pt", "space_group": "I-4m2", "property": "optical response and colour of a metal", "method": {"name": "r²SCAN", "program": "dft", "known_error": "In our tests on 21 metals, its reflectance near 633 nm missed the measured one by 4 percentage points in the median, but by 19 to 28 in copper, TiN and AuAl₂, and in an earlier test by 38 in VN."}, "notes": ["The spectrum is that of independent particles, without local fields or spin–orbit coupling. The free electrons' damping isn't calculated, but taken as 0.1 eV. The transitions between bands are smeared by 0.1 eV, and their lifetimes, which would smooth peaks and dips, are left out.", "A reflectance is a flat surface's at normal incidence, and the colour is that of its mirror reflection in daylight. They and ε are means over polarisations. The film is free-standing and has that mean ε, and the sunlight is AM1.5G. The sphere is far smaller than the wavelength, and a value for a range is a mean over photon energy.", "These are the figures of the magnetic order that is given, and can change much with that order. The plasma energy and colour can be far off if the moments are false.", "The lowest plasmon is taken as the first energy at which ε₁ rises through zero with an ε₂ under 2, or under 5 if that zero is sharp. The strongest peak of energy loss can lie far higher. Over 8 eV ε₁ often grazes zero, so the plasmon can be many eV wide, and another zero could have counted. Its energy hasn't been tested against measurement."], "caution": "The crystal's structure or ground state is in some doubt; see the notes after the results.", "values": {"unscreened_plasma_energy_of_free_electrons_eV": 3.99, "least_unscreened_plasma_energy_over_polarisations_eV": 3.59, "polarisation_of_plasmon_and_onset": "across c", "lowest_plasmon_eV": 22.57, "interband_onset_eV": null, "reflectance_percent": {"450 nm": 71, "550 nm": 70, "633 nm": 64, "650 nm": 64}, "permittivity_at_633_nm": {"ε1": 13, "ε2": 49}, "interband_ε2": {"0.5 eV": 39, "0.75 eV": 47, "1 eV": 43, "1.25 eV": 46, "1.5 eV": 44, "2 eV": 52, "3 eV": 21, "5 eV": 5.7}, "colour_CIELAB": {"L*": 87, "a*": -3, "b*": -2, "C*": 3}, "sunlight_absorbed_by_an_opaque_piece_percent": 34, "daylight_through_a_10_nm_film_percent": 6, "width_of_hyperbolic_range_eV": 0.0, "absorption_of_a_small_sphere_in_water_um2_per_um3": {"400 to 700 nm": 6.6, "700 to 1350 nm": 2.6}, "mean_interband_ε2_from_800_to_2500_nm": 44}, "structure": {"cell": {"a": 3.623, "c": 7.438}, "sites": [["V", "2a", 0, 0, 0], ["Ni", "2b", 0, 0, 0.5], ["Ni", "2c", 0, 0.5, 0.25], ["Pt", "2d", 0, 0.5, 0.75]], "relaxed_in": "r²SCAN", "starting_structure": "a calculated one from the Alexandria database"}, "ground_state": {"method": "r²SCAN", "program": "dft", "energy_above_hull_meV_per_atom": 0, "magnetic_order": "antiferromagnetic"}, "notes_on_the_results": {"notes": ["The free electrons' plasma energy is 3.99 eV (4.2 across c and 3.6 along c). The plasmon is given for light polarised across c, where the crystal conducts best. That polarisation's ε₁ first rises through zero at 0.54 eV, but with an ε₂ of 49 that is too damped to count as a plasmon. The lowest zero that is sharp, or has little loss, is the plasmon at 22.57 eV.", "Up to 8 eV, the mean ε₂ of the transitions between bands has a local peak of 56 at 2.1 eV. For light polarised across c, the ε₂ of the transitions between bands is already over 1 at 0.3 eV, the lowest energy that is looked at, so no onset is given. A clear window, in which it stays under 1 just above the plasmon, is looked for only where the plasmon lies under 5 eV.", "At 633 nm, depending on the polarisation, it reflects 65% across c and 64% along c, a contrast of 2 points by the unrounded values.", "The absorption of a small sphere of it in water has no strong, clear peak between 0.5 and 5 eV, but rises to 95 μm² per μm³ by 5 eV. The sphere's plasmon needs ε₁ near −3.5 and a small ε₂.", "From 2.08 eV to 2.18 eV, ε₁ is negative for one polarisation and positive for another. But to count as hyperbolic it has to be larger in size than ε₂ in both, and no such range is 0.05 eV wide. Within that stretch it comes nearest at 2.15 eV, where ε is −3.9 + 50i across c and 5.8 + 68i along c.", "The remaining notes are on the crystal's structure and ground state.", "Only some starts reach its moments, and DFT often gives such a metal moments that the real one lacks, so this one's may not be real."]}, "run_times": {"this_property": ["r²SCAN single point with independent-particle optics (8 atoms, 2,400 k-points, 72 empty bands, k·p interpolation between the k-points, spin-polarised): 30 min on 16 vCPUs (AMD EPYC)."]}}